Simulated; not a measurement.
{"formula": "BeInVF6", "space_group": "P1", "property": "orbital make-up of the electronic states", "method": {"name": "r²SCAN+U+rVV10 (U = 1 eV on V), with Löwdin's projections of the states", "program": "our DFT code", "known_error": "In our tests on eleven compounds of Cr to Ni, VASP's U, which acts on other orbitals than our DFT code's, gave the d states 1 to 9 points more of the valence edge, in one made the lowest empty state another band's, and moved the d states' centre up by up to 0.4 eV and the anion's p down by up to 0.6 in the five where those were compared, while another choice of orbitals often changes a share by 10 to 60% of itself."}, "notes": ["Our DFT code projects the states on free atoms' orbitals, made orthogonal by Löwdin's method, and our own script averages over energy, so counts and shares are approximate.", "A shell's centre is the mean energy of the middle 80% of its filled states, over all its element's atoms, and its marks are the means around their 10% and 90% points. Its count includes its share of the bonds, so a formally empty shell has one too.", "What a shell has below the lowest energy that is counted, as in the 2s bands of N, O and F, is left out, so its count can be short.", "Energies are from the valence-band top, and states are counted down to −12 eV, or −17 for In 5s. A shell may have gaps between its marks, so its centre is a mean and needn't be a level. Weight in a distant band can pull a mark far out, and the centre too.", "The U lowers the filled states of the shell that it acts on and raises the empty ones, so these figures depend on its size.", "The shares of the highest filled and the lowest empty state are means over any states that are degenerate with them. Those within 0.3 eV can differ, since a flatter band nearby can outweigh that state.", "The rest of the states lies in shells that aren't named, such as most elements' outer s, or in no orbital, as between the atoms. Most metals' empty p shells aren't projected on, so their neighbours' counts and shares take in part of that weight.", "These states are calculated without spin–orbit coupling, which would split In 5p.", "The remaining notes are on the crystal's structure and ground state.", "In our tests on five chlorides and bromides, the gap in r²SCAN with a U was up to 1.5 eV too narrow. We have tested no fluoride, whose gap may be several eV too narrow.", "r²SCAN+U+rVV10 can choose the wrong magnetic order, or give one to a crystal that really has none."], "caution": "The crystal's structure or ground state is in some doubt; see the notes after the results.", "values": {"filled_shells": {"In 5s": {"electrons_per_atom": 1.8, "centre_eV": -1.04, "lower_mark_eV": -5.8, "upper_mark_eV": -0.2}, "In 5p": {"electrons_per_atom": 0.4, "centre_eV": -4.16, "lower_mark_eV": -6.5, "upper_mark_eV": -0.3}, "V 3d": {"electrons_per_atom": 2.9, "centre_eV": -2.37, "lower_mark_eV": -6.5, "upper_mark_eV": -0.1}, "F 2p": {"electrons_per_atom": 5.6, "centre_eV": -5.09, "lower_mark_eV": -6.9, "upper_mark_eV": -3.8}}, "shares_within_0.3_eV_of_the_valence_band_top_percent": {"V 3d": 66, "F 2p": 18, "In 5s": 13, "In 5p": 2, "the rest": 2}, "shares_within_0.3_eV_of_the_conduction_band_bottom_percent": {"V 3d": 86, "F 2p": 12, "In 5p": 1, "the rest": 1}, "shares_of_the_highest_filled_state_percent": {"V 3d": 46, "In 5s": 28, "F 2p": 21, "In 5p": 3, "the rest": 2}, "shares_of_the_lowest_empty_state_percent": {"V 3d": 87, "F 2p": 10, "In 5p": 2, "the rest": 1}, "other_spins_edge_below_the_valence_band_top_eV": 0.27, "other_spins_edge_above_the_conduction_band_bottom_eV": 1.27, "top_and_bottom_have_opposite_spins": false}, "structure": {"cell": {"a": 4.803, "b": 5.261, "c": 5.683, "alpha": 87.22, "beta": 86.54, "gamma": 65.73}, "sites": [["Be", "1a", 0, 0, 0], ["In", "1a", 0.3013, 0.2914, 0.4522], ["V", "1a", 0.5667, 0.6365, 0.8956], ["F", "1a", 0.1968, 0.9589, 0.76], ["F", "1a", 0.2639, 0.8058, 0.1641], ["F", "1a", 0.3624, 0.4164, 0.84], ["F", "1a", 0.7597, 0.8789, -0.0096], ["F", "1a", 0.7945, 0.5542, 0.6114], ["F", "1a", 0.8666, 0.3056, 0.0718]], "relaxed_in": "r²SCAN+U+rVV10 (U = 1 eV on V)", "starting_structure": "a calculated one from the Alexandria database"}, "ground_state": {"method": "r²SCAN+U+rVV10", "program": "our DFT code", "energy_above_hull_meV_per_atom": 71, "magnetic_order": "ferromagnetic", "kind_of_order_is_decided_in_this_method": false}, "notes_on_the_results": {"notes": ["The remaining notes are on the crystal's structure and ground state.", "The magnetic order is undecided, since the lowest states are too close to rank with confidence.", "The gap depends on the order: in r²SCAN+U+rVV10 and on the same k-points, another state, with opposed spins and no net moment, has a gap that is 0.11 eV wider.", "The electrons with a U may settle in several states, and this is the lowest that a search found in this cell."]}, "run_times": {"this_property": ["Our DFT code, r²SCAN+U+rVV10 single point with density of states (9 atoms, 180 k-points, 1,560-point k-mesh for the density of states, spin-polarised): 2.6 min on 16 vCPUs (Intel Xeon)."]}}